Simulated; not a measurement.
{"formula": "C24H26N4O14", "space_group": "P-1", "property": "orbital make-up of the electronic states", "method": {"name": "r²SCAN+rVV10, with Löwdin's projections of the states", "program": "our DFT code", "known_error": "In our tests on 61 crystals, our DFT code and VASP agreed within 0.05 eV on a centre and 1 point on a share nine times in ten, but another choice of orbitals often changes a share by 10 to 60% of itself, and typically moves a centre by 0.1 eV, or by 0.3 for an early metal's d and 0.7 for a metal's p."}, "notes": ["Our DFT code projects the states on free atoms' orbitals, made orthogonal by Löwdin's method, and our own script averages over energy, so counts and shares are approximate.", "A shell's centre is the mean energy of the middle 80% of its filled states, over all its element's atoms, and its marks are the means around their 10% and 90% points. Its count includes its share of the bonds, so a formally empty shell has one too.", "What a shell has below the lowest energy that is counted, as in the 2s bands of N, O and F, is left out, so its count can be short.", "Energies are from the valence-band top, and states are counted down to −12 eV. A shell may have gaps between its marks, so its centre is a mean and needn't be a level. Weight in a distant band can pull a mark far out, and the centre too.", "The shares of the highest filled and the lowest empty state are means over any states that are degenerate with them. Those within 0.3 eV can differ, since a flatter band nearby can outweigh that state.", "The rest of the states lies in shells that aren't named, such as most elements' outer s, or in no orbital, as between the atoms.", "The remaining notes are on the crystal's structure and ground state.", "In a crystal of molecules, the gap in r²SCAN+rVV10 was typically 35 to 45% narrower than by G₀W₀ in our tests."], "structure": {"cell": {"a": 7.717, "b": 8.16, "c": 10.713, "alpha": 92.61, "beta": 70.8, "gamma": 83.03}, "sites": [["C", "2i", 0.0602, 0.174, 0.1153], ["C", "2i", 0.04, 0.1207, 0.7921], ["C", "2i", 0.0651, 0.1435, 0.4618], ["C", "2i", 0.1261, 0.8643, 0.4916], ["C", "2i", 0.145, 0.9026, 0.1716], ["C", "2i", 0.125, 0.8506, 0.8499], ["C", "2i", 0.1403, 0.2993, 0.4195], ["C", "2i", 0.1944, 0.0526, 0.1276], ["C", "2i", 0.1794, -0.0013, 0.7988], ["C", "2i", 0.2672, 0.7158, 0.4763], ["C", "2i", 0.2618, 0.7213, 0.8742], ["C", "2i", 0.3813, 0.0213, 0.7518], ["H", "2i", 0.0752, 0.358, 0.3534], ["H", "2i", 0.0978, 0.2907, 0.0786], ["H", "2i", 0.2354, 0.6503, 0.5661], ["H", "2i", 0.247, 0.8043, 0.1798], ["H", "2i", 0.2897, 0.276, 0.369], ["H", "2i", 0.1106, 0.3886, 0.5058], ["H", "2i", 0.2828, 0.5111, 0.9491], ["H", "2i", 0.3371, 0.0732, 0.1031], ["H", "2i", 0.2679, 0.6282, 0.3955], ["H", "2i", 0.4049, 0.7508, 0.4539], ["H", "2i", 0.4197, 0.2645, 0.9205], ["H", "2i", 0.3938, 0.0224, 0.4029], ["H", "2i", 0.4544, 0.3557, 0.0421], ["O", "2i", 0.043, 0.6096, 0.2464], ["O", "2i", 0.1857, 0.5978, 0.9331], ["O", "2i", 0.2494, 0.297, 0.6954], ["O", "2i", 0.4176, 0.3728, 0.9643], ["O", "2i", 0.4267, 0.7346, 0.8457], ["O", "2i", 0.453, 0.0893, 0.8221], ["O", "2i", 0.4657, 0.9591, 0.6302], ["N", "2i", 0.0855, 0.2807, 0.744], ["N", "2i", 0.1852, 0.008, 0.4555]], "relaxed_in": "r²SCAN+rVV10", "starting_structure": "a measured one from the Crystallography Open Database"}, "values": {"filled_shells": {"C 2p": {"electrons_per_atom": 2.6, "centre_eV": -4.51, "lower_mark_eV": -9.1, "upper_mark_eV": -0.8}, "H 1s": {"electrons_per_atom": 0.6, "centre_eV": -5.13, "lower_mark_eV": -9.7, "upper_mark_eV": -2.7}, "O 2p": {"electrons_per_atom": 4.6, "centre_eV": -3.29, "lower_mark_eV": -7.8, "upper_mark_eV": -0.7}, "N 2p": {"electrons_per_atom": 2.7, "centre_eV": -5.28, "lower_mark_eV": -8.8, "upper_mark_eV": -1.0}}, "shares_within_0.3_eV_of_the_valence_band_top_percent": {"C 2p": 49, "O 2p": 31, "N 2p": 11, "H 1s": 5, "the rest": 4}, "shares_within_0.3_eV_of_the_conduction_band_bottom_percent": {"O 2p": 42, "C 2p": 30, "N 2p": 26, "the rest": 2}, "shares_of_the_highest_filled_state_percent": {"C 2p": 66, "N 2p": 14, "H 1s": 9, "O 2p": 7, "the rest": 4}, "shares_of_the_lowest_empty_state_percent": {"O 2p": 39, "C 2p": 34, "N 2p": 24, "H 1s": 1, "the rest": 3}}, "ground_state": {"method": "r²SCAN+rVV10", "program": "our DFT code", "energy_above_hull_meV_per_atom": 277, "magnetic_order": "none"}, "notes_on_the_results": {"notes": ["The remaining notes are on the crystal's structure and ground state.", "Its volume ends 9% smaller than in the measured structure from which it began. The calculation leaves out thermal and zero-point expansion."]}, "run_times": {"this_property": ["Our DFT code, r²SCAN+rVV10 single point with density of states (68 atoms, 36 k-points, 336-point k-mesh for the density of states): 3.4 min on 16 vCPUs (Intel Xeon)."]}}